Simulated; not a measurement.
{"series": "H replaced by X (15.8 per nm², or 1 for each (1×1) cell of the unreconstructed face), on diamond(100)-(2×1), with one H on each dimer atom", "what_changes": "the halogen X", "about": "These values are gathered from the members' own records, and the series may have further members that aren't given here. A pair of members is compared in the methods that have both. The methods disagree on it if two put it in opposite orders, each by more than any stated margin, and it's otherwise too close to tell if one is within that margin. Signs are counted likewise. A percentage is null where the mean size is within the margin. Agreement between methods doesn't show that they're right.", "quantities": [{"quantity": "the mean energy of H(surface) + HX(g) → X(surface) + H₂(g), in eV", "methods_and_checks": ["r²SCAN+rVV10, on the lowest structures that a search on learned potentials and DFT's relaxations found. A mean or a change counts from the starting surface. RPBE, rev-vdW-DF2 and HSE06 are single points on the r²SCAN+rVV10 structures and lattice, and of those only rev-vdW-DF2 has dispersion. The cell keeps the untreated lattice, so a modified layer can be strained. Energies have no zero-point, thermal or spin–orbit terms, and none is a barrier. Against measurements, r²SCAN+rVV10 overbound atoms on metals by a mean 12% of their bonds (28% for halogens), where RPBE erred by 5%, and its shifts of levels were off by 38%. Both missed our marks. No binding energy was checked on a semiconductor."], "members": [{"member": "F", "note": "The added atoms lie on the surface, and break none of its back bonds.", "r²SCAN+rVV10": 1.0, "RPBE": 1.24, "rev-vdW-DF2": 1.01, "HSE06": 1.23}, {"member": "Cl", "note": "Back bonds broken in the cell, besides those of the atoms that were exchanged: 24. Added atoms that lie beneath a neighbour: 0. Atoms other than H, N, O, S and halogens that lie over 1.2 Å from the starting places that they best match: 16 C (up to 3.6 Å; 16 lifted by over 1.5 Å, and at most 3.4). With so many moved, another matching of the atoms could give far fewer broken and new bonds. New bonds among the surface's own atoms: 8 C–C.", "r²SCAN+rVV10": 1.9, "RPBE": 2.07, "rev-vdW-DF2": 1.83, "HSE06": 2.27}, {"member": "Br", "note": "Back bonds broken in the cell, besides those of the atoms that were exchanged: 20. Added atoms that lie beneath a neighbour: 0. Atoms other than H, N, O, S and halogens that lie over 1.2 Å from the starting places that they best match: 16 C (up to 3.9 Å; 16 lifted by over 1.5 Å, and at most 3.3). With so many moved, another matching of the atoms could give far fewer broken and new bonds. New bonds among the surface's own atoms: 8 C–C.", "r²SCAN+rVV10": 2.11, "RPBE": 2.39, "rev-vdW-DF2": 2.01, "HSE06": 2.54}], "agreement": {"margin": 0.03, "all methods": {"on_each_member's_sign": {"agree": 3, "disagree": 0}, "on_each_pair's_order": {"agree": 3, "disagree": 0}}, "RPBE against r²SCAN+rVV10": {"on_each_member's_sign": {"agree": 3, "disagree": 0}, "on_each_pair's_order": {"agree": 3, "disagree": 0}, "mean_difference": 0.23, "mean_absolute_difference_as_percent_of_the_mean_size": 13.8, "mean_absolute_difference_in_changes_between_members_as_percent_of_their_mean_size": 9.9}, "rev-vdW-DF2 against r²SCAN+rVV10": {"on_each_member's_sign": {"agree": 3, "disagree": 0}, "on_each_pair's_order": {"agree": 3, "disagree": 0}, "mean_difference": -0.0533, "mean_absolute_difference_as_percent_of_the_mean_size": 3.6, "mean_absolute_difference_in_changes_between_members_as_percent_of_their_mean_size": 9.9}, "HSE06 against r²SCAN+rVV10": {"on_each_member's_sign": {"agree": 3, "disagree": 0}, "on_each_pair's_order": {"agree": 3, "disagree": 0}, "mean_difference": 0.343, "mean_absolute_difference_as_percent_of_the_mean_size": 20.6, "mean_absolute_difference_in_changes_between_members_as_percent_of_their_mean_size": 18.0}}}, {"quantity": "the rise of the vacuum level over the slab's inside, in eV", "methods_and_checks": [{"for": ["F"], "about": "r²SCAN+rVV10, on the lowest structures that a search on learned potentials and DFT's relaxations found. A mean or a change counts from the starting surface. RPBE, rev-vdW-DF2 and HSE06 are single points on the r²SCAN+rVV10 structures and lattice, and of those only rev-vdW-DF2 has dispersion. The cell keeps the untreated lattice, so a modified layer can be strained. Energies have no zero-point, thermal or spin–orbit terms, and none is a barrier. Against measurements, r²SCAN+rVV10 overbound atoms on metals by a mean 12% of their bonds (28% for halogens), where RPBE erred by 5%, and its shifts of levels were off by 38%. Both missed our marks. No binding energy was checked on a semiconductor."}, {"for": ["Cl", "Br"], "about": "r²SCAN+rVV10, on the lowest structures that a search on learned potentials and DFT's relaxations found. A mean or a change counts from the starting surface. RPBE, rev-vdW-DF2 and HSE06 are single points on the r²SCAN+rVV10 structures and lattice, and of those only rev-vdW-DF2 has dispersion. The cell keeps the untreated lattice, so a modified layer can be strained. Energies have no zero-point, thermal or spin–orbit terms, and none is a barrier. Against measurements, r²SCAN+rVV10 overbound atoms on metals by a mean 12% of their bonds (28% for halogens), where RPBE erred by 5%, and its shifts of levels were off by 38%. Both missed our marks. No binding energy was checked on a semiconductor. A rebuilt layer's shift of levels depends on the structure that its search ended in, which all the methods share. In 76 such layers a second search moved it by a mean 22% (0.24 eV) in r²SCAN+rVV10, and by up to 2 eV, with a change of sign. It moved 78 plain overlayers' shifts by a mean 4%, and seven of those by 0.05 to 0.5 eV."}], "members": [{"member": "F", "r²SCAN+rVV10": 4.16, "RPBE": 3.96, "rev-vdW-DF2": 4.03, "HSE06": 4.4}, {"member": "Cl", "r²SCAN+rVV10": 2.9, "RPBE": 2.69, "rev-vdW-DF2": 2.55, "HSE06": 2.99}, {"member": "Br", "r²SCAN+rVV10": 2.16, "RPBE": 2.02, "rev-vdW-DF2": 1.96, "HSE06": 2.21}], "agreement": {"margin": 0.03, "all methods": {"on_each_member's_sign": {"agree": 3, "disagree": 0}, "on_each_pair's_order": {"agree": 3, "disagree": 0}}, "RPBE against r²SCAN+rVV10": {"on_each_member's_sign": {"agree": 3, "disagree": 0}, "on_each_pair's_order": {"agree": 3, "disagree": 0}, "mean_difference": -0.183, "mean_absolute_difference_as_percent_of_the_mean_size": 6.0, "mean_absolute_difference_in_changes_between_members_as_percent_of_their_mean_size": 3.5}, "rev-vdW-DF2 against r²SCAN+rVV10": {"on_each_member's_sign": {"agree": 3, "disagree": 0}, "on_each_pair's_order": {"agree": 3, "disagree": 0}, "mean_difference": -0.227, "mean_absolute_difference_as_percent_of_the_mean_size": 7.4, "mean_absolute_difference_in_changes_between_members_as_percent_of_their_mean_size": 11.0}, "HSE06 against r²SCAN+rVV10": {"on_each_member's_sign": {"agree": 3, "disagree": 0}, "on_each_pair's_order": {"agree": 3, "disagree": 0}, "mean_difference": 0.127, "mean_absolute_difference_as_percent_of_the_mean_size": 4.1, "mean_absolute_difference_in_changes_between_members_as_percent_of_their_mean_size": 9.5}}}, {"quantity": "the energy to take off CX₂(g), in eV", "methods_and_checks": ["r²SCAN+rVV10. Each value is one local removal from the lowest structure that a search found, with ligands from within 5 Å. What stays behind was only relaxed, so a value is an upper bound, and can jump by several eV between members with the atom that was within reach and how well its hole heals. All the methods share those structures, so their agreement doesn't make such a jump a trend in etching. None has been checked against a measurement. RPBE, rev-vdW-DF2 and HSE06 are single points on the r²SCAN+rVV10 structures and lattice, and of those only rev-vdW-DF2 has dispersion. The cell keeps the untreated lattice, so a modified layer can be strained. Energies have no zero-point, thermal or spin–orbit terms, and none is a barrier."], "members": [{"member": "F", "note": "Bonds cut: 3 C–C and 1 C–F. It had 1 of its 2 ligands, and took 1 from other atoms. With the rest in its lowest known form it would be 7.67 eV in r²SCAN+rVV10. Its own record lists a doubt.", "r²SCAN+rVV10": 8.43, "RPBE": 6.9, "rev-vdW-DF2": 8.19, "HSE06": 8.45}, {"member": "Cl", "note": "Bonds cut: 2 C–C. It had 2 of its 2 ligands already.", "r²SCAN+rVV10": 6.43, "RPBE": 4.11, "rev-vdW-DF2": 6.0, "HSE06": 5.96}, {"member": "Br", "note": "Bonds cut: 2 C–C. It had 2 of its 2 ligands already. Its own record lists a doubt.", "r²SCAN+rVV10": 5.33, "RPBE": 2.6, "rev-vdW-DF2": 5.34, "HSE06": 4.96}], "agreement": {"margin": 0.03, "all methods": {"on_each_member's_sign": {"agree": 3, "disagree": 0}, "on_each_pair's_order": {"agree": 3, "disagree": 0}}, "RPBE against r²SCAN+rVV10": {"on_each_member's_sign": {"agree": 3, "disagree": 0}, "on_each_pair's_order": {"agree": 3, "disagree": 0}, "mean_difference": -2.19, "mean_absolute_difference_as_percent_of_the_mean_size": 32.6, "mean_absolute_difference_in_changes_between_members_as_percent_of_their_mean_size": 38.7}, "rev-vdW-DF2 against r²SCAN+rVV10": {"on_each_member's_sign": {"agree": 3, "disagree": 0}, "on_each_pair's_order": {"agree": 3, "disagree": 0}, "mean_difference": -0.22, "mean_absolute_difference_as_percent_of_the_mean_size": 3.4, "mean_absolute_difference_in_changes_between_members_as_percent_of_their_mean_size": 14.2}, "HSE06 against r²SCAN+rVV10": {"on_each_member's_sign": {"agree": 3, "disagree": 0}, "on_each_pair's_order": {"agree": 3, "disagree": 0}, "mean_difference": -0.273, "mean_absolute_difference_as_percent_of_the_mean_size": 4.3, "mean_absolute_difference_in_changes_between_members_as_percent_of_their_mean_size": 15.8}}}, {"quantity": "the energy to take off CX₄(g), in eV", "methods_and_checks": ["r²SCAN+rVV10. Each value is one local removal from the lowest structure that a search found, with ligands from within 5 Å. What stays behind was only relaxed, so a value is an upper bound, and can jump by several eV between members with the atom that was within reach and how well its hole heals. All the methods share those structures, so their agreement doesn't make such a jump a trend in etching. None has been checked against a measurement. RPBE, rev-vdW-DF2 and HSE06 are single points on the r²SCAN+rVV10 structures and lattice, and of those only rev-vdW-DF2 has dispersion. The cell keeps the untreated lattice, so a modified layer can be strained. Energies have no zero-point, thermal or spin–orbit terms, and none is a barrier."], "members": [{"member": "F", "note": "Bonds cut: 3 C–C and 3 C–F. It had 1 of its 4 ligands, and took 3 from other atoms.", "r²SCAN+rVV10": 7.11, "RPBE": 5.45, "rev-vdW-DF2": 7.02, "HSE06": 6.81}, {"member": "Cl", "note": "Bonds cut: 2 C–C and 3 C–Cl. It had 1 of its 4 ligands, and took 3 from other atoms.", "r²SCAN+rVV10": 5.41, "RPBE": 2.33, "rev-vdW-DF2": 5.14, "HSE06": 4.02}, {"member": "Br", "note": "Bonds cut: 3 C–Br and 2 C–C. It had 1 of its 4 ligands, and took 3 from other atoms.", "r²SCAN+rVV10": 2.42, "RPBE": -1.56, "rev-vdW-DF2": 2.63, "HSE06": 1.29}], "agreement": {"margin": 0.03, "all methods": {"on_each_member's_sign": {"agree": 2, "disagree": 1}, "on_each_pair's_order": {"agree": 3, "disagree": 0}}, "RPBE against r²SCAN+rVV10": {"on_each_member's_sign": {"agree": 2, "disagree": 1}, "on_each_pair's_order": {"agree": 3, "disagree": 0}, "mean_difference": -2.91, "mean_absolute_difference_as_percent_of_the_mean_size": 58.4, "mean_absolute_difference_in_changes_between_members_as_percent_of_their_mean_size": 49.5}, "rev-vdW-DF2 against r²SCAN+rVV10": {"on_each_member's_sign": {"agree": 3, "disagree": 0}, "on_each_pair's_order": {"agree": 3, "disagree": 0}, "mean_difference": -0.05, "mean_absolute_difference_as_percent_of_the_mean_size": 3.8, "mean_absolute_difference_in_changes_between_members_as_percent_of_their_mean_size": 10.2}, "HSE06 against r²SCAN+rVV10": {"on_each_member's_sign": {"agree": 3, "disagree": 0}, "on_each_pair's_order": {"agree": 3, "disagree": 0}, "mean_difference": -0.94, "mean_absolute_difference_as_percent_of_the_mean_size": 18.9, "mean_absolute_difference_in_changes_between_members_as_percent_of_their_mean_size": 23.2}}}]}